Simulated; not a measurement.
{"formula": "SrMn4F12", "space_group": "Im-3m", "property": "Bader charges", "method": {"name": "r²SCAN+U (U = 1.7 eV on Mn), with Bader's analysis of the density", "program": "our DFT code", "known_error": "In our tests on over 100 crystals, our DFT code's and VASP's mean charges of an element differed by 0.01 e in the median, and by about 0.3 e at most, in perchlorates, where our DFT code's match a calculation with all the electrons."}, "notes": ["A Bader charge is not an oxidation state: in a salt it's usually smaller, and in an alloy it also counts how the atoms share the space.", "Our own script averages the atoms' charges, and gives any maximum of the density on a bond between two like atoms of a non-metal or metalloid to those atoms.", "Electrons between the atoms, as in an electride, count as an atom's unless the density has a maximum there.", "The remaining notes are on the crystal's structure and ground state.", "r²SCAN+U can choose the wrong magnetic order, or give one to a crystal that really has none."], "caution": "The crystal's structure or ground state is in some doubt; see the notes after the results.", "structure": {"cell": {"a": 8.002}, "sites": [["Sr", "2a", 0, 0, 0], ["Mn", "8c", 0.25, 0.25, 0.25], ["F", "24h", 0, 0.2365, 0.2365]], "relaxed_in": "r²SCAN+U (U = 1.7 eV on Mn)", "starting_structure": "a guess, made by putting other elements into another crystal's structure, and relaxing or resizing it with learned potentials"}, "values": {"mean_charges_e": {"Sr": 1.74, "Mn": 1.88, "F": -0.77}, "mean_basin_volumes_Å3": {"Sr": 15.7, "Mn": 8.6, "F": 15.1}}, "ground_state": {"method": "r²SCAN+U", "program": "our DFT code", "energy_above_hull_meV_per_atom": 20, "magnetic_order": "ferromagnetic", "kind_of_order_is_decided_in_this_method": false}, "notes_on_the_results": {"notes": ["The basins leave out 10% of the cell, where the density is under 0.001 electrons per bohr³.", "The remaining notes are on the crystal's structure and ground state.", "The Mn ions lie on a symmetry axis and, by a rough count from the net moment, may have their d level partly filled, and no run started from a Jahn–Teller distortion that alternates from ion to ion. So r²SCAN+U could have missed a gap that needs such a distortion, or an order of the orbitals or charges.", "The ground state's Fermi level lies about 0.7 eV below a gap of about 3.0 eV, with 2 holes between them for every 17 atoms.", "The crystal comes out as a metal with its U, which suits insulators: a U favours moments, and an order of charges or orbitals that would open a gap can be missed."]}, "run_times": {"this_property": ["Our DFT code, r²SCAN+U single point with Bader charges (17 atoms, 10×10×10 k-mesh, spin-polarised): 31 s on 16 vCPUs (Intel Xeon)."]}}